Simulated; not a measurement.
{"formula": "LaAuTeS", "space_group": "Pbcm", "property": "spin–orbit splittings at the band edges", "method": {"name": "r²SCAN with spin–orbit coupling", "program": "dft", "known_error": "In our tests on 11 semiconductors with no atom heavier than tellurium, r²SCAN's split-off energies were typically 5% under the measured ones (in Carrier and Wei, arXiv:cond-mat/0403409), while its gaps are usually too narrow, and its spin splittings have had only one test against measurement (Sakano et al., arXiv:1205.3005)."}, "notes": ["The bands, and so the gap, were made self-consistent with spin–orbit coupling, with no atom moved.", "The crystal has an inversion, which with time reversal keeps every level twofold, so no band's spins are split.", "Coordinates of k are in the reciprocal axes of the conventional cell.", "The remaining notes are on the crystal's structure and ground state.", "Without spin–orbit coupling, a narrow gap in r²SCAN+rVV10 of a compound of Sb, Te, Hg or Tl can be too wide as well as too narrow."], "structure": {"cell": {"a": 6.515, "b": 7.714, "c": 7.998}, "sites": [["La", "4d", 0.1516, 0.0316, 0.25], ["Au", "4c", 0.5287, 0.25, 0], ["Te", "4d", 0.3616, 0.4264, 0.25], ["S", "4c", 0.9213, 0.25, 0]], "relaxed_in": "r²SCAN+rVV10", "starting_structure": "a calculated one from the Open Quantum Materials Database"}, "values": {"r²SCAN_gap_without_the_coupling_eV": 0.86, "r²SCAN_gap_with_the_coupling_eV": 0.78, "valence_top_at": "Γ", "conduction_bottom_at": "zone-boundary point k = (0.5, 0, 0)", "valence_spin_splitting_meV": 0, "valence_spin_splitting_coefficient_α_eV_Å": 0, "conduction_spin_splitting_meV": 0, "conduction_spin_splitting_coefficient_α_eV_Å": 0}, "ground_state": {"method": "r²SCAN+rVV10", "program": "dft", "energy_above_hull_meV_per_atom": 59, "magnetic_order": "none"}, "notes_on_the_results": {"notes": ["Without the coupling, neither edge is a threefold level that lies clear of the other bands, so no split-off energy is given.", "The remaining notes are on the crystal's structure and ground state.", "The crystal's relaxation began in space group P2_1/c with 16 atoms in the primitive cell, and ended within 0.03 Å of the higher symmetry of space group Pbcm."]}, "run_times": {"this_property": ["r²SCAN single point (16 atoms, 24 k-points): 28 s on 4 vCPUs (Intel Xeon).", "r²SCAN single point (16 atoms, 96 k-points): 22 s on 16 vCPUs (Intel Xeon).", "r²SCAN single point with band energies, 2 runs (16 atoms, 54 k-points): 10 s (bands at 27 k-points) and 28 s (bands at 124 k-points) on 16 vCPUs (Intel Xeon).", "r²SCAN single point with band energies (16 atoms, 54 k-points, bands at 10 k-points): 44 s on 4 vCPUs (Intel Xeon).", "r²SCAN+SOC single point with band energies (16 atoms, 36 k-points, with a search for the band edges over many further k-points): 55 s on 16 vCPUs (Intel Xeon).", "Together these used 35 vCPU-minutes."]}}